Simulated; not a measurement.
{"formula": "Sc2TiNiCu2Al3", "space_group": "Amm2", "property": "Bader charges", "method": {"name": "r²SCAN, with Bader's analysis of the density", "program": "our DFT code", "known_error": "In our tests on over 100 crystals, our DFT code's and VASP's mean charges of an element differed by 0.01 e in the median, and by about 0.3 e at most, in perchlorates, where our DFT code's match a calculation with all the electrons."}, "notes": ["Sites are numbered by element in the order of the structure's list, and are given only where an element's atoms differ by 0.05 e or more.", "A Bader charge is not an oxidation state: in a salt it's usually smaller, and in an alloy it also counts how the atoms share the space.", "Our own script averages the atoms' charges, and gives any maximum of the density on a bond between two like atoms of a non-metal or metalloid to those atoms.", "Electrons between the atoms, as in an electride, count as an atom's unless the density has a maximum there."], "structure": {"cell": {"a": 3.392, "b": 11.99, "c": 6.885}, "sites": [["Sc", "4d", 0, 0.2024, 0], ["Ti", "2a", 0, 0, 0.3973], ["Ni", "2a", 0, 0, 0.7948], ["Cu", "4e", 0.5, 0.1617, 0.3001], ["Al", "2b", 0.5, 0, 0.0545], ["Al", "4e", 0.5, 0.1218, 0.6668]], "relaxed_in": "r²SCAN", "starting_structure": "a calculated one from the Open Quantum Materials Database"}, "values": {"mean_charges_e": {"Sc": 1.53, "Ti": 1.32, "Ni": -3.09, "Cu": -2.02, "Al": 0.92}, "charges_of_unlike_sites_e": {"Al1": 0.96, "Al2": 0.9}, "mean_basin_volumes_Å3": {"Sc": 11.1, "Ti": 11.5, "Ni": 25.2, "Cu": 22.8, "Al": 11.9}}, "ground_state": {"method": "r²SCAN", "program": "our DFT code", "energy_above_hull_meV_per_atom": 22, "magnetic_order": "none"}, "run_times": {"this_property": ["Our DFT code, r²SCAN single point with Bader charges (9 atoms, 600 k-points): 50 s on 4 vCPUs (AMD EPYC)."]}}